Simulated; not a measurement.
{"formula": "KPb2", "space_group": "P6_3/mmc", "property": "plasma frequency and Fermi velocity", "method": {"name": "r²SCAN", "program": "The DFT code and BoltzTraP2 26.3.1", "known_error": "In our tests on 28 metals, its plasma frequencies missed the measured ones by 13% in the median and were mostly too high, most of all in the magnets Fe and FeSn, at 1.7 and 2.6 times the measured."}, "notes": ["BoltzTraP2 interpolated the bands from 1911 irreducible k-points. The sums over the Fermi surface are at 300 K, without spin–orbit coupling. The plasma frequency is Drude's, unscreened. All electrons are taken to have one mean free path λ, which isn't calculated. Correlations that make electrons heavier are left out."], "structure": {"cell": {"a": 6.714, "c": 10.832}, "sites": [["K", "4f", "1/3", "2/3", 0.0651], ["Pb", "2a", 0, 0, 0], ["Pb", "6h", 0.8332, 0.6664, 0.25]], "relaxed_in": "r²SCAN", "starting_structure": "a measured one from the Crystallography Open Database"}, "values": {"plasma_frequency_eV": 4.33, "rms_fermi_velocity_1e5_m_per_s": 8.13, "resistivity_times_mean_free_path_1e-16_ohm_m2": 21.9, "lowest_plasma_frequency_eV": 4.06, "highest_plasma_frequency_eV": 4.46, "resistivity_times_mean_free_path_along_best_axis_1e-16_ohm_m2": 21.7, "resistivity_times_mean_free_path_along_worst_axis_1e-16_ohm_m2": 22.5}, "ground_state": {"method": "r²SCAN", "program": "dft", "energy_above_hull_meV_per_atom": 13, "magnetic_order": "none"}, "notes_on_the_results": {"notes": ["The plasma frequency is 4.46 eV in the ab plane and 4.06 along c, with a root mean square of 4.33. On their own k-mesh, these sums have 0.38 states per eV and atom at the Fermi level.", "The resistivity times λ is 21.7 × 10⁻¹⁶ Ω m² in the ab plane and 22.5 along c, with a harmonic mean of 21.9."]}, "run_times": {"this_property": ["r²SCAN single point with band energies (12 atoms, 144 k-points, bands at 24 k-points): 17 s on 4 vCPUs (AMD EPYC).", "r²SCAN single point with band energies, 10 runs (12 atoms, 144 k-points): from 14 s (bands at 56 k-points) to 2.2 min (bands at 1,911 k-points) on 16 vCPUs (AMD EPYC), summing to 6.2 min.", "BoltzTraP2, band interpolation and Boltzmann transport, 6 runs (12 atoms, 6 bands): from 4 s (24 irreducible k-points) to 29 s (1,911 irreducible k-points) on 4 vCPUs (Intel Xeon), summing to 60 s.", "Together these used 1.7 vCPU-hours."]}}